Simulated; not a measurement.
{"formula": "Na2FeAlSi4O12", "space_group": "C2", "property": "effective masses", "method": {"name": "r²SCAN+U without spin–orbit coupling or phonons, as the bare bands' conductivity masses, averaged over each edge's carriers at 300 K", "program": "The DFT code and BoltzTraP2 26.3.1"}, "notes": ["A carrier's mass is the harmonic mean over directions.", "The distance to the next band is the least at one k-point, among the states within 0.1 eV of the edge.", "The moments are held in their order, which a real crystal may have lost at 300 K. Another order, even of nearly the same energy, can halve or double a heavy mass.", "Values are capped at 50 mₑ. A heavier mass is only rough, and the interpolation's noise can make it far too light.", "These masses can depend strongly on the U, and with the same U two codes differed by a quarter in one of our tests. Real carriers in such a crystal may hop as small polarons, which are left out.", "The remaining notes are on the crystal's structure and ground state.", "In our tests on oxides, the gap in r²SCAN with a U missed measured ones by 0.5 eV on average, and was about as often too wide as too narrow.", "r²SCAN+U can choose the wrong magnetic order, or give one to a crystal that really has none."], "caution": "Some of these results are doubtful; see the notes after them.", "structure": {"cell": {"a": 9.547, "b": 8.676, "c": 5.275, "beta": 107.69}, "sites": [["Na", "2a", 0, 0, 0], ["Na", "2b", 0, 0.5987, 0.5], ["Fe", "2a", 0, 0.3961, 0], ["Al", "2b", 0, 0.2011, 0.5], ["Si", "4c", 0.2077, 0.891, 0.5142], ["Si", "4c", 0.211, 0.7084, 0.0212], ["O", "4c", 0.11, 0.2179, 0.8687], ["O", "4c", 0.1133, 0.3734, 0.3969], ["O", "4c", 0.136, 0.0584, 0.4504], ["O", "4c", 0.1442, 0.5392, 0.952], ["O", "4c", 0.1436, 0.7904, 0.2378], ["O", "4c", 0.1507, 0.8061, 0.7422]], "relaxed_in": "r²SCAN+U (U = 2.5 eV on Fe)", "starting_structure": "a calculated one from the Materials Project"}, "values": {"electron_mass_mₑ": "over 50", "electron_masses_by_direction_mₑ": {"along b": "over 50", "at 6° from a": "over 50", "at 6° from the normal to the ab plane": "over 50"}, "electron_density_of_states_mass_mₑ": 38, "effective_density_of_conduction_states_at_300_K_per_cm3": 6e+21, "distance_to_the_next_conduction_band_of_its_spin_eV": 0.02, "hole_mass_mₑ": 5.2, "hole_masses_by_direction_mₑ": {"along b": 2.3, "along a": 7.2, "normal to the ab plane": "over 50"}, "hole_density_of_states_mass_mₑ": 8.5, "effective_density_of_valence_states_at_300_K_per_cm3": 6.3e+20, "distance_to_the_next_valence_band_of_its_spin_eV": 0.1}, "ground_state": {"method": "r²SCAN+U", "program": "dft", "energy_above_hull_meV_per_atom": 1, "magnetic_order": "antiferromagnetic"}, "notes_on_the_results": {"notes": ["Electrons: 2700 mₑ along b, 3400 at 6° from a and 4200 at 6° from the normal to the ab plane, with a harmonic mean of 3300. Their density-of-states mass, with all bands and valleys, is 38.4 mₑ. At the edge's own wavevector, the next band of its spin lies 0.03 eV higher. Among the states within 0.1 eV of the edge, that vertical distance falls to about 0.02 eV.", "Holes: 2.33 mₑ along b, 7.22 along a and 230 normal to the ab plane, with a harmonic mean of 5.24. Their density-of-states mass, with all bands and valleys, is 8.54 mₑ. At the edge's own wavevector, the next band of its spin lies 0.25 eV lower. Among the states within 0.1 eV of the edge, that vertical distance falls to about 0.10 eV.", "The magnetic cell is twice as large as the crystal's primitive cell. That folds the bands, so the next band can be the same one, brought from another wavevector."], "on_the_method": {"known_error": "We have no test on magnets or on bands as narrow as its electrons' and holes', whose masses depend strongly on the functional and the U, and whose real carriers often hop as small polarons."}}, "run_times": {"this_property": ["r²SCAN+U single point with band energies, 5 runs (40 atoms, 100 k-points, spin-polarised): from 32 s (bands at 44 k-points) to 6.3 min (bands at 320 k-points) on 16 vCPUs, summing to 16 min.", "BoltzTraP2, band interpolation and Boltzmann transport (40 atoms, 18 bands, 265 irreducible k-points): 6 s on 4 vCPUs (AMD EPYC).", "Together these used 4.2 vCPU-hours."]}}